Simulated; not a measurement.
{"formula": "CuIn8", "space_group": "I4/mmm", "property": "Bader charges", "method": {"name": "r²SCAN, with Bader's analysis of the density", "program": "our DFT code", "known_error": "In our tests on over 100 crystals, our DFT code's and VASP's mean charges of an element differed by 0.01 e in the median, and by about 0.3 e at most, in perchlorates, where our DFT code's match a calculation with all the electrons."}, "notes": ["A Bader charge is not an oxidation state: in a salt it's usually smaller, and in an alloy it also counts how the atoms share the space.", "Our own script averages the atoms' charges, and gives any maximum of the density on a bond between two like atoms of a non-metal or metalloid to those atoms.", "Electrons between the atoms, as in an electride, count as an atom's unless the density has a maximum there."], "structure": {"cell": {"a": 9.79, "c": 4.531}, "sites": [["Cu", "2a", 0, 0, 0], ["In", "8h", 0.3427, 0.3427, 0], ["In", "8i", 0.3229, 0, 0]], "relaxed_in": "r²SCAN", "starting_structure": "a calculated one from the Alexandria database"}, "values": {"mean_charges_e": {"Cu": -0.18, "In": 0.02}, "mean_basin_volumes_Å3": {"Cu": 18.5, "In": 24.8}}, "ground_state": {"method": "r²SCAN", "program": "our DFT code", "energy_above_hull_meV_per_atom": 123, "magnetic_order": "none"}, "run_times": {"this_property": ["Our DFT code, r²SCAN single point with Bader charges (9 atoms, 648 k-points): 24 s on 4 vCPUs (AMD EPYC)."]}}